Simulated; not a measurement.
{"formula": "C21H17NO", "space_group": "P2_1", "property": "refractive index and optical absorption", "method": {"name": "r²SCAN+rVV10 by independent particles, moved to HSE06's gap, without excitons, local fields, phonons or spin–orbit coupling", "program": "dft", "known_error": "In our tests on three crystals of molecules or rare-gas atoms the refractive index was 6 to 9% too high, partly because their relaxed cells are denser than the measured ones."}, "notes": ["Local fields, which are strong in a molecule or a molecular ion, would lower the index most along its bonds, and can halve the birefringence, though they hardly changed a carbonate's.", "The onsets rest on HSE06's gap, which is too narrow in such crystals, and leave out excitons, which lower a real edge and so take back much of that error, or reverse it. In our two tests, that gap lay 0.3 and 0.4 eV above the measured edge of absorption.", "Coordinates of k are in the reciprocal axes of the conventional cell.", "The remaining notes are on the crystal's structure and ground state.", "In a crystal of molecules, the gap in r²SCAN+rVV10 was typically 35 to 45% narrower than by G₀W₀ in our tests."], "values": {"refractive_index_at_long_wavelengths": 1.87, "electronic_permittivity": 3.49, "refractive_index_at_589_nm": 1.94, "refractive_index_at_589_nm_by_polarisation": {"at 24° from a": 1.77, "along b": 1.93, "at 23° from c": 2.11}, "birefringence_at_long_wavelengths": 0.267, "birefringence_at_589_nm": 0.343, "abbe_number": 15, "onset_of_direct_absorption_at_1_per_μm_eV": 3.85, "onset_above_band_gap_eV": 0.17, "onset_of_direct_absorption_at_10_per_μm_eV": 3.87, "direct_absorption_at_589_nm_per_μm": 0, "efficiency_of_an_ideal_solar_cell_0.5_μm_thick_by_direct_absorption_percent": 0.2}, "structure": {"cell": {"a": 8.22, "b": 5.59, "c": 15.56, "beta": 88.84}, "sites": [["C", "2a", 0.0055, 0, 0.0764], ["C", "2a", 0.0259, 0.8847, 0.8559], ["C", "2a", 0.0798, 0.1305, 0.3492], ["C", "2a", 0.0942, 0.6729, 0.8856], ["C", "2a", 0.1315, 0.163, 0.4327], ["C", "2a", 0.1253, 0.9272, 0.303], ["C", "2a", 0.1408, 0.421, 0.1368], ["C", "2a", 0.1728, 0.0373, 0.0692], ["C", "2a", 0.2298, 0.2305, 0.6095], ["C", "2a", 0.2307, 0.9937, 0.4731], ["C", "2a", 0.2236, 0.7581, 0.3418], ["C", "2a", 0.2417, 0.2477, 0.0996], ["C", "2a", 0.2703, 0.2678, 0.6944], ["C", "2a", 0.2819, 0.0272, 0.5632], ["C", "2a", 0.2759, 0.7907, 0.4253], ["C", "2a", 0.3664, 0.099, 0.7342], ["C", "2a", 0.3786, 0.8575, 0.6054], ["C", "2a", 0.4225, 0.2904, 0.092], ["C", "2a", 0.4187, 0.8952, 0.6903], ["C", "2a", 0.4258, 0.092, 0.8232], ["C", "2a", 0.4836, 0.2454, 0.2499], ["H", "2a", 0.0032, 0.2649, 0.3201], ["H", "2a", 0.0474, 0.336, 0.9475], ["H", "2a", 0.1023, 1.0232, 0.8279], ["H", "2a", 0.0923, 0.3234, 0.466], ["H", "2a", 0.0848, 0.9032, 0.2378], ["H", "2a", 0.1532, 0.3621, 0.5795], ["H", "2a", 0.194, 0.5868, 0.1592], ["H", "2a", 0.2242, 0.6412, 0.8801], ["H", "2a", 0.2252, 0.4233, 0.729], ["H", "2a", 0.2505, 0.902, 0.0396], ["H", "2a", 0.2596, 0.598, 0.307], ["H", "2a", 0.3527, 0.6543, 0.4529], ["H", "2a", 0.3578, 0.2208, 0.2729], ["H", "2a", 0.4214, 0.6974, 0.5728], ["H", "2a", 0.4503, 0.4215, 0.0418], ["H", "2a", 0.4842, 0.1229, 0.0751], ["H", "2a", 0.4657, 0.5667, 0.761], ["O", "2a", 0.404, 0.2406, 0.8806], ["N", "2a", 0.4894, 0.3828, 0.1706]], "relaxed_in": "r²SCAN+rVV10", "starting_structure": "a measured one from the Crystallography Open Database"}, "ground_state": {"method": "r²SCAN+rVV10", "program": "dft", "energy_above_hull_meV_per_atom": 156, "magnetic_order": "none"}, "notes_on_the_results": {"notes": ["Every transition is moved up by 0.71 eV, which makes the least direct gap 3.85 eV, as in HSE06. The band gap in HSE06 is 3.67 eV, and without phonons nothing is absorbed between the two.", "The transition across r²SCAN+rVV10's least direct gap, at the zone-boundary point k = (0.5, 0, 0.5), is weak: its Kane energy 2|p|²/m is 0.05 eV, as a mean over polarisations. The first transition at that point whose mean Kane energy is 1 eV or more lies 0.53 eV higher. But absorption is strong just above that gap, so the transition across the least direct gap doesn't describe the edge.", "The polarisations' onsets lie close together: their spread, from where one reaches 1 per μm to where all do, is 0.07 eV.", "Up to 11 eV, the mean ε₂, smoothed by 0.1 eV, has peaks of 4.2 at 4.0 eV, 5.9 at 5.7 eV and 1.2 at 8.1 eV.", "The remaining notes are on the crystal's structure and ground state.", "Its volume ends 7% smaller than in the measured structure from which it began. The calculation leaves out thermal and zero-point expansion."]}, "run_times": {"this_property": ["HSE06 single point with band energies (80 atoms, 18 k-points, bands at 7 k-points): 1.9 min on 32 vCPUs (Intel Xeon).", "r²SCAN+rVV10 single point with independent-particle optics (80 atoms, 24 k-points, 12-point k-mesh for the optics, 293 bands, k·p interpolation between the k-points): 67 s on 16 vCPUs (Intel Xeon).", "r²SCAN+rVV10 single point with independent-particle optics (80 atoms, 24 k-points, 1 k-point for the optics, 109 empty bands): 74 s on 16 vCPUs (Intel Xeon).", "Together these used 99 vCPU-minutes."]}}